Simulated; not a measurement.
{"formula": "MnFe3Ga", "space_group": "P2_1/m", "property": "magnetic ground state among collinear orders", "method": {"name": "r²SCAN", "program": "dft", "known_error": "On metals of V to Ni other than oxides and halides in our tests, it told rightly whether a magnet has a net moment or is an antiferromagnet in 82 of 96, made strong magnets' net moments 14% too large on average, and gave moments to 13 of 22 that have no magnetic order. Its competing phases and elements may have used one too. Put on one zero, their energies agreed within 0.13 meV per atom in nine of ten, but about one magnetic run in fifty ended in another state."}, "notes": ["The moments are spins alone, and a site's is that within a sphere whose radius is about 0.4 of its atom's shortest bond.", "A label such as Fe1 counts that element's sites, in the structure's order.", "Moments that are too large can reverse the polarisation's sign, as they do in iron.", "r²SCAN puts the magnetic metals Cr, Fe and Co too low in energy beside many of their compounds, so one that has been made can seem unstable, most of all where that element is among its competing phases.", "In our tests r²SCAN made most magnetic metals' net moments too large, a few by over half. A weak moment can be several times too large, and even a large one may not be real."], "caution": "Some of these results are doubtful; see the notes after them.", "structure": {"cell": {"a": 4.782, "b": 4.182, "c": 6.459, "beta": 102.34}, "sites": [["Mn", "2e", 0.0382, 0.25, 0.3657], ["Fe", "2e", 0.2468, 0.25, 0.7701], ["Fe", "2e", 0.6342, 0.25, 0.5685], ["Fe", "2e", 0.8544, 0.25, 0.9529], ["Ga", "2e", 0.4509, 0.25, 0.1746]], "relaxed_in": "r²SCAN", "starting_structure": "a calculated one from the Alexandria database"}, "values": {"magnetic_order": "ferromagnetic", "kind_of_order_is_decided_in_this_method": true, "net_moment_μB_per_formula_unit": 11.12, "magnetisation_T": 2.05, "site_moments_μB": {"Mn": 3.38, "Fe1": 2.75, "Fe2": 2.67, "Fe3": 2.77, "Ga": -0.12}, "spin_polarisation_at_fermi_level_percent": -28, "list_of_orders": [{"order": "parallel spins", "energy_meV_per_magnetic_atom": 0}, {"order": "spins opposed in none of the Fe1–Fe3 pairs at 2.42 Å, none of the Fe2–Fe2 pairs at 2.51 Å, all of the Fe3–Fe3 pairs at 2.51 Å, none of the Fe1–Mn pairs at 2.55 Å and all of the Fe3–Mn pairs at 2.62 Å", "energy_meV_per_magnetic_atom": 79}, {"order": "spins opposed in none of the Fe1–Fe3 pairs at 2.42 Å, half of the Fe2–Fe2 pairs at 2.51 Å, half of the Fe3–Fe3 pairs at 2.51 Å, half of the Fe1–Mn pairs at 2.55 Å and all of the Fe3–Mn pairs at 2.62 Å", "energy_meV_per_magnetic_atom": 79}, {"order": "Fe opposed to Mn (spins opposed in none of the Fe1–Fe3 pairs at 2.42 Å, none of the Fe2–Fe2 pairs at 2.51 Å, none of the Fe3–Fe3 pairs at 2.51 Å, all of the Fe1–Mn pairs at 2.55 Å and all of the Fe3–Mn pairs at 2.62 Å)", "energy_meV_per_magnetic_atom": 101}, {"order": "spins opposed in all of the Fe1–Fe3 pairs at 2.42 Å, none of the Fe2–Fe2 pairs at 2.51 Å, none of the Fe3–Fe3 pairs at 2.51 Å, all of the Fe1–Mn pairs at 2.55 Å and none of the Fe3–Mn pairs at 2.62 Å", "energy_meV_per_magnetic_atom": 102}]}, "ground_state": {"method": "r²SCAN", "program": "dft", "energy_above_hull_meV_per_atom": 82}, "notes_on_the_results": {"notes": ["By their coarse meshes of k-points, the list's energies can be several meV off.", "The polarisation is averaged over about 0.1 eV, and is negative since it favours the minority spin.", "This is the lowest state found from 42 collinear starts. The list's distances and energies, per Mn or Fe atom, are from rougher runs with fewer k-points, on the structure relaxed from parallel spins. With the two compared states relaxed and with the full k-points, the best other state lies 71 meV per Mn or Fe atom higher. The list leaves out further states, from +88 up."]}}